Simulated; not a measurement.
{"material": "amorphous Si₈₅Ti₁₅ oxide", "nominal_atomic_percent": {"O": 66.67, "Si": 28.33, "Ti": 5.0}, "how_its_cells_were_made": "The learned potential PET-MAD-S 1.6 cooled 6 melts of about 99 atoms (starting temperature 4100 to 4500 K) at 90 to 98 K/ps, with its pressure corrected to DFT's, to 45% of their starting temperature, and then to 300 K in a few ps. VASP, in r²SCAN+rVV10 without spin, then relaxed each glass's atoms and volume at 0 K. Springs kept the hot anions from pairing. So fast a quench leaves more disorder than a real glass has, and the composition may really crystallise or unmix.", "cell": "Number 5 of 6. One cell's values scatter about the glass's.", "atoms_in_the_cell": {"O": 66, "Si": 28, "Ti": 5}, "structure": {"method": "A learned potential's quench, last relaxed in r²SCAN+rVV10 by our DFT code.", "cubic_cell_side_angstrom": 11.602, "positions_angstrom": {"O": [[3.93, 8.86, 10.55], [4.24, 0.21, 9.62], [11.26, 10.96, 8.42], [2.97, 4.45, 10.91], [8.55, 7.98, 11.18], [10.39, 8.11, 1.35], [6.36, 2.66, 2.61], [4.31, 2.79, 9.23], [8.36, 2.19, 4.46], [10.0, 5.77, 2.75], [9.91, 6.49, 6.25], [6.55, 10.78, 6.68], [0.84, 6.05, 7.18], [5.08, 7.24, 2.86], [4.82, 1.08, 7.12], [3.82, 10.85, 0.54], [3.19, 8.39, 1.43], [5.34, 3.59, 11.6], [0.93, 9.85, 3.38], [2.35, 3.29, 3.18], [0.46, 7.33, 3.16], [7.85, 0.72, 2.35], [5.7, 8.95, 0.96], [8.76, 5.32, 11.21], [0.27, 2.94, 8.17], [10.54, 9.62, 10.69], [1.01, 0.82, 3.32], [0.95, 1.92, 5.85], [11.19, 11.1, 5.21], [0.75, 4.97, 9.71], [3.5, 6.47, 6.2], [10.09, 4.97, 8.34], [1.48, 5.23, 4.46], [3.23, 5.63, 8.63], [3.0, 8.18, 8.23], [8.02, 2.77, 11.48], [3.0, 5.87, 2.37], [9.74, 8.12, 3.94], [6.76, 6.51, 0.86], [9.78, 1.49, 6.66], [9.98, 3.63, 1.27], [10.34, 3.36, 10.31], [9.08, 10.24, 6.83], [11.11, 8.34, 8.4], [7.53, 8.59, 5.47], [6.86, 6.63, 9.86], [2.79, 8.04, 3.96], [2.41, 1.37, 8.05], [7.48, 8.04, 2.8], [7.73, 5.96, 7.53], [7.43, 8.59, 8.06], [8.8, 10.2, 1.01], [0.67, 4.85, 1.88], [11.08, 3.35, 3.64], [0.69, 8.36, 5.6], [8.31, 10.3, 3.72], [1.4, 9.53, 9.84], [8.85, 3.96, 6.27], [6.13, 0.87, 4.66], [10.41, 11.37, 2.66], [2.08, 7.03, 10.47], [5.8, 0.88, 0.11], [7.25, 1.83, 6.8], [5.38, 7.06, 7.82], [2.49, 3.69, 6.82], [3.37, 1.84, 11.46]], "Si": [[9.27, 3.79, 11.44], [8.24, 8.73, 4.03], [4.29, 0.5, 11.23], [11.17, 4.05, 9.12], [10.8, 4.39, 2.41], [1.22, 8.42, 4.07], [3.98, 1.36, 8.48], [1.52, 2.47, 7.26], [2.57, 8.43, 9.78], [7.76, 6.58, 11.19], [7.13, 1.6, 3.57], [2.24, 5.52, 9.93], [6.17, 0.72, 6.31], [6.89, 7.08, 8.32], [8.58, 2.39, 6.05], [4.17, 9.28, 0.49], [3.49, 7.38, 2.66], [1.92, 4.84, 2.92], [9.6, 9.0, 0.25], [7.61, 9.57, 6.77], [9.14, 5.32, 7.08], [0.05, 11.17, 3.66], [3.99, 3.21, 10.78], [8.86, 11.05, 2.39], [6.25, 7.69, 1.85], [3.81, 6.87, 7.73], [10.5, 7.31, 2.76], [11.45, 9.63, 9.34]], "Ti": [[2.12, 5.33, 6.14], [6.48, 2.42, 0.77], [11.36, 7.43, 6.84], [1.0, 2.42, 4.08], [10.44, 11.41, 6.82]]}}, "density": {"method": "The volume that VASP's r²SCAN+rVV10 gave after the learned potential's quench.", "known_error": "It was 4% from the measured density (root mean square) in 45 oxide glasses and dense films.", "g_per_cm3": 2.21}, "thermal_conductivity": {"method": "Calculated by the harmonic theory of Allen and Feldman, in r²SCAN+rVV10 without spin, by our plane-wave PAW DFT code. That relaxed the cell's atoms again at its volume, to 0.003 eV/Å, and found its force constants by perturbation theory, at 500 eV and Γ. They were interpolated to 4×4×4 wavevectors, with the long-ranged forces of the Born charges. A mode's diffusivity sums its couplings to the others by the heat flux, and we gave that sum's delta function a Gaussian's standard deviation of 1.5 meV, which is four spacings of the lower half of the modes. The modes have Bose–Einstein statistics, and the structure is frozen at every temperature. Anharmonicity, the long free paths of sound waves, any electrons' heat and a film's interfaces are left out.", "known_error": "It usually reads low, and it failed its check on films. For about 55 bulk oxide glasses at room temperature, it gave a median 0.8 of the measured value, and 0.65 to 1.1 for eight in ten. About a quarter of those were measured as diffusivities, which we multiplied by our own heat capacities. For 19 oxide and nitride films the median was 0.8 too, but that range was 0.5 to 1.6, and it predicted the changes between one laboratory's films no better than assuming none. In–Zn and In–Ga–Zn oxides read 0.45 to 0.75, and no oxide of Hf or Zr could be checked. Other temperatures are nearly unchecked, and the cold values can be much lower still, as Si₃N₄'s was at 100 K.", "at_300_k_w_per_m_k": 0.83, "along_x_y_and_z_at_300_k_w_per_m_k": [0.887, 0.783, 0.819], "by_temperature_w_per_m_k": {"100 K": 0.452, "150 K": 0.601, "200 K": 0.701, "250 K": 0.774, "300 K": 0.83, "400 K": 0.907, "500 K": 0.956, "600 K": 0.989}}, "dielectric_response": {"method": "Perturbation theory in r²SCAN+rVV10 by our DFT code, on a shifted 2×2×2 mesh, with the ions' part from the harmonic modes at Γ. One soft mode can dominate that part in a cell.", "known_error": "These weren't themselves checked against measurements. In 356 oxide cells both constants were a median 2% above those of a method in VASP, whose static constant erred by about 25% against measured oxides. That one was 1.6 to 1.8 times too high for five of nine films with much La or Zr, and only 0.4 to 0.6 of the four highest measured constants, those of Nb₂O₅, SrTa₂O₆, LaLuO₃ and a bismuth borate.", "electronic_dielectric_constant": 2.26, "static_dielectric_constant": 4.14, "mean_born_charges_e": {"O": -1.67, "Si": 3.31, "Ti": 3.49}}, "run_times": ["r²SCAN+rVV10 relaxation, perturbation theory with a field and Allen–Feldman sums in our DFT code (99 atoms): 537 s on 16 vCPUs (AMD EPYC)."]}